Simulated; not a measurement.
{"formula": "MgCdSe2", "space_group": "P-4m2", "property": "Bader charges", "method": {"name": "r²SCAN+rVV10, with Bader's analysis of the density", "program": "our DFT code", "known_error": "In our tests on over 100 crystals, our DFT code's and VASP's mean charges of an element differed by 0.01 e in the median, and by about 0.3 e at most, in perchlorates, where our DFT code's match a calculation with all the electrons."}, "notes": ["A Bader charge is not an oxidation state: in a salt it's usually smaller, and in an alloy it also counts how the atoms share the space.", "Our own script averages the atoms' charges, and gives any maximum of the density on a bond between two like atoms of a non-metal or metalloid to those atoms.", "The remaining notes are on the crystal's structure and ground state.", "The gap in r²SCAN+rVV10 is typically 20 to 30% too narrow, by our tests."], "values": {"mean_charges_e": {"Mg": 1.65, "Cd": 0.81, "Se": -1.23}, "mean_basin_volumes_Å3": {"Mg": 6.8, "Cd": 22.0, "Se": 39.9}}, "structure": {"cell": {"a": 4.259, "c": 5.991}, "sites": [["Mg", "1a", 0, 0, 0], ["Cd", "1c", 0.5, 0.5, 0.5], ["Se", "2g", 0, 0.5, 0.2388]], "relaxed_in": "r²SCAN+rVV10", "starting_structure": "a calculated one, made by putting other elements into a structure from the Materials Project or the Crystallography Open Database and relaxing it with the learned potential PET-OMat"}, "ground_state": {"method": "r²SCAN+rVV10", "program": "our DFT code", "energy_above_hull_meV_per_atom": 14, "magnetic_order": "none"}, "run_times": {"this_property": ["Our DFT code, r²SCAN+rVV10 single point with Bader charges (4 atoms, 360 k-points): 11 s on 4 vCPUs (Intel Xeon)."]}}